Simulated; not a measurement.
{"formula": "KNaO", "space_group": "P4/nmm", "property": "refractive index and optical absorption", "method": {"name": "r²SCAN by independent particles, moved to HSE06's gap, without excitons, local fields, phonons or spin–orbit coupling", "program": "dft", "known_error": "In our tests on 54 crystals with direct gaps over 1.2 eV, it missed the refractive index measured below the gap by 3% on average, while Abbe numbers were about a quarter too high, and absorption near the edge was often only half the measured."}, "notes": ["The onsets share the error of HSE06's gap. In our tests on 150 semiconductors to which it gave 1 to 4 eV, HSE06 missed the measured gap by 0.3 eV on average, and was up to about 1 eV too narrow in ionic ones.", "The remaining notes are on the crystal's structure and ground state.", "The gap in r²SCAN is typically 20 to 30% too narrow, by our tests."], "values": {"refractive_index_at_long_wavelengths": 1.67, "electronic_permittivity": 2.8, "refractive_index_at_589_nm": 1.71, "refractive_index_at_589_nm_by_polarisation": {"across c": 1.7, "along c": 1.73}, "birefringence_at_long_wavelengths": 0.027, "birefringence_at_589_nm": 0.028, "abbe_number": 24, "onset_of_direct_absorption_at_1_per_μm_eV": 3.95, "onset_above_band_gap_eV": 0.12, "onset_of_direct_absorption_at_10_per_μm_eV": 4.59, "direct_absorption_at_589_nm_per_μm": 0, "efficiency_of_an_ideal_solar_cell_0.5_μm_thick_by_direct_absorption_percent": 0.0}, "structure": {"origin_choice": 2, "cell": {"a": 3.966, "c": 6.175}, "sites": [["K", "2c", 0.25, 0.25, 0.365], ["Na", "2a", 0.75, 0.25, 0], ["O", "2c", 0.25, 0.25, 0.7937]], "relaxed_in": "r²SCAN", "starting_structure": "a calculated one from the Materials Project"}, "ground_state": {"method": "r²SCAN", "program": "dft", "energy_above_hull_meV_per_atom": 2, "magnetic_order": "none"}, "notes_on_the_results": {"notes": ["Every transition is moved up by 0.80 eV, which makes the least direct gap 3.94 eV, as in HSE06. The band gap in HSE06 is 3.84 eV, and without phonons nothing is absorbed between the two.", "The transition across r²SCAN's least direct gap, at Γ, is allowed: its Kane energy 2|p|²/m is 3.15 eV, as a mean over polarisations (4.7 across c and 0.00 along c). That is summed over the 2 transitions within about 0.03 eV of the lowest. Another strong transition lies only 0.12 eV higher, and isn't counted.", "Some polarisation reaches 1 per μm at 3.94 eV, and at 4.04 eV all of them do, a spread of 0.10 eV. By axis, it is first reached at 3.94 eV across c and 4.04 eV along c.", "Up to 11 eV, the mean ε₂, smoothed, has peaks of 3.8 at 7.3 eV and 3.1 at 9.0 eV."]}, "run_times": {"this_property": ["HSE06 single point with band energies (6 atoms, 75 k-points, bands at 6 k-points): 8 s on 16 vCPUs (AMD EPYC).", "r²SCAN single point with independent-particle optics, 2 runs (6 atoms, 150 k-points): 4 s (1 k-point for the optics, 11 empty bands) and 17 s (21 empty bands) on 4 vCPUs (AMD EPYC).", "Together these used 3.5 vCPU-minutes."]}}